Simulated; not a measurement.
{"formula": "CsSb2Se4", "space_group": "P-1", "property": "band gap", "method": {"name": "HSE06, without phonons or spin–orbit coupling, but for the values that name the coupling", "program": "dft", "known_error": "In our tests on 150 semiconductors to which it gave 1 to 4 eV, HSE06 missed the measured gap by 0.3 eV on average, and was up to about 1 eV too narrow in ionic ones."}, "notes": ["HSE06's band edges were sought on its k-mesh, at points where the ground state's bands lie at or near their edges, and where its own levels pointed to a narrower gap. So a place that symmetry doesn't fix is usually taken from those bands, and is only rough.", "The change that spin–orbit coupling makes to the gap is from HSE06 made self-consistent with it.", "Coordinates of k are in the reciprocal axes of the conventional cell."], "values": {"band_gap_eV": 1.57, "gap_type": "indirect", "valence_top_at": "near k = (0, 0, 0.33)", "conduction_bottom_at": "zone-boundary point k = (0.5, 0.5, 0)", "least_direct_gap_eV": 1.95, "least_direct_gap_at": "near k = (−0.43, 0.21, 0.32)", "band_gap_with_spin_orbit_eV": 1.55, "least_direct_gap_with_spin_orbit_eV": 1.9}, "structure": {"cell": {"a": 6.565, "b": 7.056, "c": 9.86, "alpha": 80.4, "beta": 86.77, "gamma": 74.92}, "sites": [["Cs", "2i", 0.17, 0.1753, 0.0607], ["Sb", "2i", 0.1596, 0.1875, 0.5382], ["Sb", "2i", 0.4309, 0.6005, 0.6669], ["Se", "2i", 0.0858, 0.4845, 0.7097], ["Se", "2i", 0.214, 0.8489, 0.394], ["Se", "2i", 0.3269, 0.9338, 0.7617], ["Se", "2i", 0.3979, 0.5882, 0.0847]], "relaxed_in": "r²SCAN+rVV10", "starting_structure": "a calculated one from the Materials Project"}, "ground_state": {"method": "r²SCAN+rVV10", "program": "dft", "energy_above_hull_meV_per_atom": 0, "band_gap_eV": 1.18, "band_gap_with_spin_orbit_eV": 1.17, "magnetic_order": "none"}, "run_times": {"this_property": ["HSE06 single point with band energies (14 atoms, 40 k-points, bands at 9 k-points): 50 s on 32 vCPUs (AMD EPYC).", "HSE06 single point with band energies (14 atoms, 12 k-points, bands at 3 k-points): 29 s on 16 vCPUs (AMD EPYC).", "HSE06+SOC single point with band energies (14 atoms, 12 k-points, bands at 3 k-points): 2.2 min on 32 vCPUs (AMD EPYC).", "Together these used 1.7 vCPU-hours."]}}